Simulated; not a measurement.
{"formula": "FeTi2O5", "space_group": "Cmcm", "property": "lattice thermal conductivity", "of": {"temperature_K": 300}, "method": {"name": "the phonons' Boltzmann equation with three-phonon, four-phonon and isotope scattering but none by spins, and wave-like tunnelling between branches, on forces from r²SCAN+U", "program": "The DFT code, phono3py 4.13 and FourPhonon 1.3, with our own scripts for the force constants", "known_error": "In our test of r²SCAN near 300 K on 44 crystals that are bonded in three dimensions, it lay typically 13% above single crystals' measured values and 50% above polycrystals', and one in ten was off by a factor of 2. None of those was a metal or a magnet, or held hydrogen."}, "notes": ["The crystal is taken as perfectly ordered, and any mixing of its elements on one kind of site, as in a solid solution, would usually lower the conductivity, and greatly if their masses differ widely.", "The conductivity is a mean over directions, for the perfect lattice as it is at 0 K, whether or not that survives to this temperature.", "The force constants were fitted to the forces in 46 randomly displaced supercells, with Born charges found by perturbation theory with PBEsol+U, on the crystal as relaxed in that, with a U of 3.5 eV on Fe.", "The strongest bonds set the cubic forces' share, which says little of a loosely held atom.", "The carriers' medians are weighted by the heat that each mode carries, and that of the free path needn't be the product of the other two. These medians follow whichever modes still carry the heat, so more scattering can raise them.", "Branches are counted from the lowest at each wavevector.", "The phonons' mesh has 550 wavevectors, and a listed mode's share of the heat is that of all its equivalent wavevectors together. The modes nearest Γ also stand for the longer waves that the mesh misses, so their shares, and those of the lowest frequencies, depend on the mesh.", "Tunnelling between branches is in the conductivity, and is left out of the shares of the heat and of the medians.", "The grains' walls are taken to scatter every phonon. The values by axis within one grain have the bulk crystal's tunnelling.", "An element's sites are numbered in the order in which the structure lists them.", "The heat capacity and the diffusivity too are the vibrations' alone.", "Wavevectors q are in the reciprocal axes of the conventional cell.", "The remaining notes are on the crystal's structure and ground state.", "In our tests on oxides, the gap in r²SCAN with a U missed measured ones by 0.5 eV on average, and was about as often too wide as too narrow.", "r²SCAN+U can choose the wrong magnetic order, or give one to a crystal that really has none."], "values": {"conductivity_W_per_m_K": 7.7, "conductivity_by_axis_W_per_m_K": {"a": 8.3, "b": 7.5, "c": 7.4}, "isotopically_pure_conductivity_W_per_m_K": 7.8, "conductivity_in_100_nm_grains_W_per_m_K": 4.9, "conductivity_by_axis_within_one_100_nm_grain_W_per_m_K": {"a": 5.6, "b": 4.5, "c": 4.7}, "frequency_below_which_heat_is_carried_in_100_nm_grains_cm-1": {"50%": 99, "90%": 348}, "percent_of_heat_by_the_lowest_three_branches_in_100_nm_grains": 56, "lattice_thermal_diffusivity_mm2_per_s": 2.9, "isochoric_heat_capacity_MJ_per_m3_K": 2.7, "heat_carriers": {"median_free_path_nm": 54, "median_speed_km_per_s": 3.7, "median_lifetime_ps": 11, "percent_of_heat_capacity_that_carries_half_the_heat": 0.53}, "frequency_below_which_heat_is_carried_cm-1": {"50%": 72, "90%": 261}, "percent_of_heat_by_frequency_cm-1": {"0 to 50": 30, "50 to 100": 39, "100 to 150": 12, "150 to 200": 4, "200 to 250": 5, "250 to 300": 3, "300 to 350": 2, "350 to 400": 2, "over 400": 4}, "percent_of_heat_by_branch": {"1": 34, "2": 19, "3": 19, "4": 4, "5": 5, "6": 1, "7 to 48": 19}, "modes_that_carry_the_most_heat": [{"branch": 1, "at": "q = (0, 1/5, 0)", "equivalent_wavevectors": 2, "frequency_cm-1": 23, "speed_km_per_s": 3.4, "lifetime_ps": 220, "percent_of_heat": 4.9}, {"branch": 1, "at": "q = (1/11, 0, 0)", "equivalent_wavevectors": 2, "frequency_cm-1": 28, "speed_km_per_s": 3.5, "lifetime_ps": 160, "percent_of_heat": 4.8}, {"branch": 1, "at": "q = (0, 1/5, 1/5)", "equivalent_wavevectors": 4, "frequency_cm-1": 35, "speed_km_per_s": 3.7, "lifetime_ps": 81, "percent_of_heat": 3.7}, {"branch": 1, "at": "q = (0, 0, 1/5)", "equivalent_wavevectors": 2, "frequency_cm-1": 26, "speed_km_per_s": 3.9, "lifetime_ps": 110, "percent_of_heat": 3.1}, {"branch": 3, "at": "q = (0, 1/5, 0)", "equivalent_wavevectors": 2, "frequency_cm-1": 56, "speed_km_per_s": 8.1, "lifetime_ps": 24, "percent_of_heat": 3.1}, {"branch": 2, "at": "q = (0, 1/5, 1/5)", "equivalent_wavevectors": 4, "frequency_cm-1": 43, "speed_km_per_s": 4.3, "lifetime_ps": 41, "percent_of_heat": 2.6}, {"branch": 3, "at": "q = (1/11, 0, 1/5)", "equivalent_wavevectors": 4, "frequency_cm-1": 83, "speed_km_per_s": 7.3, "lifetime_ps": 12, "percent_of_heat": 2.4}, {"branch": 3, "at": "q = (1/11, 1/5, 0)", "equivalent_wavevectors": 4, "frequency_cm-1": 85, "speed_km_per_s": 7.5, "lifetime_ps": 11, "percent_of_heat": 2.3}], "heat_capacity_weighted_anharmonic_linewidth_percent_of_frequency": 3.1, "cubic_forces_at_classical_thermal_displacements_percent_of_harmonic": 14, "four_phonon_percent_of_heat_carrying_phonons_scattering": 8, "tunnelling_percent_of_conductivity": 8}, "structure": {"cell": {"a": 3.738, "b": 9.823, "c": 10.126}, "sites": [["Fe", "4c", 0, 0.1923, 0.25], ["Ti", "8f", 0, 0.1337, 0.5665], ["O", "4c", 0, 0.7934, 0.25], ["O", "8f", 0, 0.0456, 0.1117], ["O", "8f", 0, 0.3138, 0.0583]], "relaxed_in": "r²SCAN+U (U = 2.5 eV on Fe and 1.4 eV on Ti)", "starting_structure": "a calculated one from the Materials Project"}, "ground_state": {"method": "r²SCAN+U", "program": "dft", "energy_above_hull_meV_per_atom": 2, "magnetic_order": "antiferromagnetic"}, "notes_on_the_results": {"notes": ["The forces are those of the antiferromagnetic state that was calculated, at 0 K. Its spins or orbitals then have less symmetry than the crystal, so the fit averages the force constants over their domains, and misses the harmonic forces by 0.2%. Heat that the spins carry is left out, and so is their scattering of phonons. That scattering would lower the lattice's part, above all where the spins are disordered. In our test at 300 K, MnF₂, MnO and MnTe, and NiO and Fe₂O₃ with a U, came out at 0.7 to 1.4 times their measured conductivities, but Cr₂O₃ at 3.4 times.", "The conductivity would be 9% higher without four-phonon scattering, and unchanged in the relaxation-time approximation.", "Our own correction for the longest sound waves, which phono3py's mesh samples poorly, gives 16% of the conductivity.", "Tunnelling isn't calculated again for the mean values without four-phonon scattering, with one isotope of each element and in grains, but is held at 0.66 W/(m K).", "By the fitted force constants, the lowest optical mode at Γ is 102 cm⁻¹, moving the atoms mostly along a, with 64% of its kinetic energy on Ti and 36% on O (23% on O2 and 13% on O3); and the lowest mode of the waves that double the cell, at q = (0, 0, 1/2), is 62 cm⁻¹, moving the atoms mostly along a, with 44% of its kinetic energy on Ti, 34% on O (16% on O2 and 12% on O3) and 22% on Fe.", "A separate calculation of its harmonic spectrum, by frozen waves, found no imaginary mode at its own wavevectors."]}, "run_times": {"this_property": ["Drawing of randomly displaced supercells: 2 s on 4 vCPUs (AMD EPYC).", "r²SCAN+U single point, 50 runs (spin-polarised): from 80 s (96 atoms, 8 k-points) to 5.5 min (160 atoms, 9 k-points) on 16 vCPUs, summing to 2.5 h.", "PBEsol+U single point, 2 runs (32 atoms, 36 k-points, spin-polarised): 23 to 24 s each on 4 vCPUs (AMD EPYC).", "PBEsol+U single point (32 atoms, 120 k-points, spin-polarised): 24 s on 16 vCPUs (AMD EPYC).", "PBEsol+U search for the lowest filling of the orbitals (32 atoms, 8 k-points, spin-polarised, light settings): 73 s on 4 vCPUs (AMD EPYC).", "PBEsol+U relaxation (32 atoms, 36 k-points, spin-polarised, 6 steps): 23 s on 16 vCPUs (AMD EPYC).", "PBEsol+U single point with band energies, 2 runs (32 atoms, 120 k-points, spin-polarised): 14 s (bands at 10 k-points) and 39 s (bands at 77 k-points) on 16 vCPUs (AMD EPYC).", "PBEsol+U DFPT permittivity and Born charges with their ground state (32 atoms, 81 k-points, 160-point k-mesh for the field's response in a reduced basis, spin-polarised): 12 min on 32 vCPUs (AMD EPYC).", "phono3py and FourPhonon, phonon Boltzmann transport with three-phonon scattering and randomly sampled four-phonon processes, after a fit of force constants to given forces (16 atoms, 550 three-phonon q-points): 4.3 min on 16 vCPUs (Intel Xeon).", "Together these used 49 vCPU-hours."]}}